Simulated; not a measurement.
{"formula": "CsFePO4", "space_group": "P2_1", "property": "orbital make-up of the electronic states", "method": {"name": "r²SCAN+U (U = 2.5 eV on Fe), with Löwdin's projections of the states", "program": "our DFT code", "known_error": "In our tests on eleven compounds of Cr to Ni, VASP's U, which acts on other orbitals than our DFT code's, gave the d states 1 to 9 points more of the valence edge, in one made the lowest empty state another band's, and moved the d states' centre up by up to 0.4 eV and the anion's p down by up to 0.6 in the five where those were compared, while another choice of orbitals often changes a share by 10 to 60% of itself."}, "notes": ["Our DFT code projects the states on free atoms' orbitals, made orthogonal by Löwdin's method, and our own script averages over energy, so counts and shares are approximate.", "A shell's centre is the mean energy of the middle 80% of its filled states, over all its element's atoms, and its marks are the means around their 10% and 90% points. Its count includes its share of the bonds, so a formally empty shell has one too.", "What a shell has below the lowest energy that is counted, as in the 2s bands of N, O and F, is left out, so its count can be short.", "Energies are from the valence-band top, and states are counted down to −12 eV, or −17 for Cs 5p. A shell may have gaps between its marks, so its centre is a mean and needn't be a level. Weight in a distant band can pull a mark far out, and the centre too.", "The U lowers the filled states of the shell that it acts on and raises the empty ones, so these figures depend on its size.", "The shares of the highest filled and the lowest empty state are means over any states that are degenerate with them. Those within 0.3 eV can differ, since a flatter band nearby can outweigh that state.", "The rest of the states lies in shells that aren't named, such as most elements' outer s, or in no orbital, as between the atoms. At the lowest empty state it is so large that the named shells are a poor description. Most metals' empty p shells aren't projected on, so their neighbours' counts and shares take in part of that weight.", "The empty d shell of Cs isn't projected on, so the other atoms' shares take in part of that weight.", "These states are calculated without spin–orbit coupling, which would split Cs 5p.", "The remaining notes are on the crystal's structure and ground state.", "In our tests on oxides, the gap in r²SCAN with a U missed measured ones by 0.5 eV on average, and was about as often too wide as too narrow.", "r²SCAN+U can choose the wrong magnetic order, or give one to a crystal that really has none."], "caution": "The crystal's structure or ground state is in some doubt; see the notes after the results.", "structure": {"cell": {"a": 8.835, "b": 5.637, "c": 9.439, "beta": 91.52}, "sites": [["Cs", "2a", 0.1811, 0, 0.4865], ["Cs", "2a", 0.3161, 0.9791, 0.9925], ["Fe", "2a", 0.0693, 0.476, 0.1748], ["Fe", "2a", 0.4097, 0.5089, 0.6721], ["P", "2a", 0.0956, 0.4966, 0.8219], ["P", "2a", 0.4046, 0.5003, 0.3192], ["O", "2a", 0.0264, 0.2734, 0.7513], ["O", "2a", 0.0515, 0.7166, 0.7312], ["O", "2a", 0.0334, 0.5357, 0.9701], ["O", "2a", 0.2698, 0.4717, 0.8328], ["O", "2a", 0.2852, 0.3949, 0.2147], ["O", "2a", 0.3433, 0.4845, 0.4706], ["O", "2a", 0.4342, 0.762, 0.2806], ["O", "2a", 0.4473, 0.8582, 0.6923]], "relaxed_in": "r²SCAN+U (U = 2.5 eV on Fe)", "starting_structure": "a guess, made by putting other elements into another crystal's structure, and relaxing or resizing it with learned potentials"}, "values": {"filled_shells": {"Cs 5p": {"electrons_per_atom": 6.0, "centre_eV": -8.06, "lower_mark_eV": -8.4, "upper_mark_eV": -6.9}, "Fe 3d": {"electrons_per_atom": 6.2, "centre_eV": -3.43, "lower_mark_eV": -6.4, "upper_mark_eV": -0.5}, "P 3p": {"electrons_per_atom": 1.1, "centre_eV": -6.59, "lower_mark_eV": -7.8, "upper_mark_eV": -4.0}, "O 2p": {"electrons_per_atom": 5.1, "centre_eV": -4.37, "lower_mark_eV": -7.8, "upper_mark_eV": -2.0}}, "shares_within_0.3_eV_of_the_valence_band_top_percent": {"Fe 3d": 86, "O 2p": 11, "the rest": 2}, "shares_within_0.3_eV_of_the_conduction_band_bottom_percent": {"Fe 3d": 90, "O 2p": 4, "P 3p": 1, "the rest": 5}, "shares_of_the_highest_filled_state_percent": {"Fe 3d": 85, "O 2p": 13, "the rest": 2}, "shares_of_the_lowest_empty_state_percent": {"Fe 3d": 32, "O 2p": 2, "the rest": 65}}, "ground_state": {"method": "r²SCAN+U", "program": "our DFT code", "energy_above_hull_meV_per_atom": 0, "magnetic_order": "ferrimagnetic", "kind_of_order_is_decided_in_this_method": false}, "notes_on_the_results": {"notes": ["The highest energy at which Cs 5p holds most of the states is −7.70 eV, and the next band begins 0.10 eV above that.", "The remaining notes are on the crystal's structure and ground state.", "The lowest calculated mixture of competing phases rests on the fitted energy of Fe, with which that metal's compounds are usually off by 0.1 eV for each of its atoms, and seldom by over 0.3. Alloys and other metal-rich compounds of Fe are left out in r²SCAN+U, and one of them might lower the mixture.", "The magnetic order is undecided, since the lowest states are too close to rank with confidence. Its opposed Fe moments are equal, as in an antiferromagnet, and it counts as ferrimagnetic only because no symmetry relates their sites.", "The electrons with a U may settle in several states, and this is the lowest that a search found in this cell."]}, "run_times": {"this_property": ["Our DFT code, r²SCAN+U single point with density of states (28 atoms, 45 k-points, 420-point k-mesh for the density of states, spin-polarised): 7.3 min on 16 vCPUs (Intel Xeon)."]}}